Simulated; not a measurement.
{"property": "core-level binding energies and their shifts (XPS)", "surface": "fluorinated monoclinic HfO₂(-111), with 18.3 F per nm²", "species": "AcOH (acetic acid), adsorbed whole. 1 of its O is bonded to 1 Hf of the surface. It donates 1 hydrogen bond. Within the slab 1 Hf–F bond opened.", "structure_from": "r²SCAN+rVV10 in our DFT code relaxed it, after a search with a learned potential. It's the lowest structure found in which the adsorbate stays whole, and its reactions, which may lead lower, weren't searched for. In that functional it lies at -1.51 eV from the clean slab and the free adsorbate.", "series": ["Core levels after adsorption of the carboxylic acids, RCOOH, on fluorinated monoclinic HfO₂(-111), with 18.3 F per nm², changing the group R", "Core levels after adsorption of AcOH on fluorinated crystalline oxides, changing the oxide", "Core levels after adsorption of AcOH on monoclinic HfO₂(-111), changing how the surface is ended"], "slab": "The slab was cut from the bulk crystal, with 3 trilayers, of which the lowest is held. Some of the top layer's O were each exchanged for two F, at places that were sought with the learned potential PET-MAD and ranked in r²SCAN+rVV10. That layer is an oxyfluoride, with about a quarter of the F below the surface. Its back has the same ending, which is held too. Here its cell has 48 F, 36 Hf, 50 O, 2 C and 4 H in all, on 1.31 nm², which makes 0.76 of the added species per nm². The clean face is metastable, as a rearranged form of a slab of 132 atoms lies about 2.0 eV lower in r²SCAN+rVV10.", "definition": "A binding energy is the energy that takes one electron out of that atom's core shell, with the other electrons relaxed and the nuclei held, as in the main line of an X-ray photoelectron spectrum (XPS). It counts from the clean face's vacuum level, with the substrate's own lines held where they are on the clean face, as spectra are aligned in practice. A measured spectrum counts from the sample's Fermi level, and so lies several eV lower, so it's the distances between the lines here, the substrate's included, that compare with one. A shift is this line less the other, so that a positive one is a higher binding energy. Its initial-state part is the change in the depth of the shell's Kohn–Sham level without a hole, and its final-state part is the rest, which is negative where the hole is better screened. Satellites, multiplets and vibrations are left out.", "method": "Plane-wave PAW DFT in VASP 6.6.1, in r²SCAN, HSE06 and PBEsol, all on that one structure, with a cutoff of 450 eV, real-space projectors, Gaussian smearing of 0.05 eV, the Γ point, and the Coulomb kernel cut off across the vacuum. The PAW files are F, Hf_sv_GW, O, C and H. Each energy is the difference of two self-consistent total energies, with and without the hole (ΔSCF). The hole is spherical and has no spin, and the rest of the core is frozen. The runs have no spin. The electron leaves the slab. Our own classical correction turns the thin slab, with a hole in every cell, into a thick solid with one hole. It treats the hole as a charge in a layered dielectric (after Komsa and Pasquarello, Phys. Rev. Lett. 110, 095505, 2013), whose permittivity is the slab's own answer to a field in r²SCAN. With a hole the bands' fillings are held, with few or no empty bands, so VASP's warnings of too few bands and of their order are expected. The energy is minimised until a step gains under 3 meV, or for at most 16 steps (twice, if those still gain over 30), in PBEsol from the ground state's orbitals, and then in each other functional from the last one's. That aims at the state which grows out of the ground state, though where the hole pulls an empty level down, electrons can drift into it. Charges are Bader's, from critic2, and count the hole's own. They're only a rough guide to a shift, since a hole makes its atom's basin swell, and the border between two atoms of one element moves easily. So a species' gain of Bader electrons overstates what the hole draws from the slab, most of all where its atom is bonded to the surface. A bond here is a distance within about 0.4 Å of the sum of two covalent radii.", "scale": "The calculation gives only differences, so each functional is made to match one measured line of each element, which no shift depends on: O 1s at 539.9 eV in H2O gas (as given by Ozaki et al., 2016); C 1s at 290.84 eV in CH4 gas (as given by Wang and Chong, 2025); Hf 4f7/2 at 14.2 eV from the Fermi level in hafnium (as given by the X-Ray Data Booklet), with HSE06 made to match r²SCAN on HfCl4 gas instead; F 1s at 694.31 eV in HF gas (as given by Beach, 1985). ", "known_errors": "Our lab check was on OH, water and small molecules on oxides, half of them on TiO₂. r²SCAN missed 14 measured shifts between two lines of one element in one sample by 0.30 eV on average, or 11% of their mean size (HSE06 by 0.31 eV and PBEsol by 0.29 eV), and by 1.1 at most, and had the right sign in 14 of the 14 of 0.2 eV or more. It missed 4 distances between lines of unlike elements by 0.34 eV on average, or 0.16% (HSE06 by 0.26 eV and PBEsol by 0.53 eV), and by 0.5 at most. That met our own marks. It had no case like this one, with such a species on this sort of substrate, so these values' errors may be larger. A transition metal's own line in a compound is less sure: r²SCAN missed 6 measured shifts of Ti, Cr, Fe and Co between gases by 0.45 eV on average, or 18% (HSE06 by 0.30 eV). The scale of Hf is set in a metallic crystal, and carries over to other materials less well. On such scales r²SCAN's binding energies of gases were off from measurements by -0.1 to +0.1 eV for Sn, -1.2 to -0.3 eV for Ti, -1.1 to -0.3 eV for Cr, +0.3 to +0.4 eV for Fe and +0.2 to +0.9 eV for Co (at most 0.3%), and no other element was tested. A distance between such a line and another element's has that error too, and shifts between like compounds should be surer. On the molecules by which we chose the PAW files, r²SCAN's shifts differed on average from those of all-electron PySCF, whose whole core relaxes, by 0.03 eV for O (2%; 8 molecules; 0.05 eV in the final-state part alone), 0.05 eV for C (1%; 10 molecules; 0.03 eV in the final-state part alone), 0.04 eV for Hf (2%; 3 molecules; 0.25 eV in the final-state part alone) and 0.03 eV for F (3%; 8 molecules; 0.01 eV in the final-state part alone). In tests on a few insulators and semiconductors, a line moved by 0.03 eV on average and 0.16 at most with the holes twice as far apart, at the same coverage (21 holes, in PBEsol); by 0.03 eV on average and 0.10 at most with a thicker slab (9 holes, in PBEsol); by 0.01 eV on average and 0.08 at most with a finer k-mesh (15 holes, in PBEsol); by 0.03 eV on average and 0.13 at most with a cutoff of 600 eV and exact projectors (9 holes, in r²SCAN). Between our thin slabs of one compound, the distance of the substrate's own lines from each other varies by up to about 0.4 eV (0.7 in SrTiO₃). No shift of a surface species from a free molecule was checked against measurements, and such a one also has the error of the face's vacuum level. The lines are for this coverage, and include the field of the species in the other cells. In three PBEsol tests outside metals, a quarter of the coverage moved a line by 0.14 to 0.37 eV, or 14 to 27% of the species' change to the vacuum level. A line also depends on its structure: bonds 0.02 Å shorter moved one molecule's Hf 4f by 0.22 eV.", "substrate": {"about": "Its own lines are of a hole on one atom near the clean slab's middle, which is only 5 Å under its outermost atoms, moved by their initial-state shifts to the mean of that element's atoms there.", "binding_energy_eV": {"Hf 4f7/2": {"r²SCAN": 23.8, "HSE06": 23.9, "PBEsol": 23.3}, "O 1s": {"r²SCAN": 537.84, "HSE06": 537.95, "PBEsol": 537.83}}, "standard_deviation_of_those_atoms'_levels_in_r²SCAN_eV": {"Hf": 0.08, "O": 0.21}, "electronic_permittivity_in_the_slab's_middle_in_r²SCAN": 4.4, "change_of_the_vacuum_level_from_the_clean_face's_in_r²SCAN_eV": -0.78}, "lines": [{"line": "O 1s", "atom": "O1", "which_is": "O in AcOH, bonded to C, and to Hf of the surface", "atoms_like_it_with_itself": 1, "bond_lengths_ang": {"C": [1.24], "surface Hf": [2.16]}, "height_over_the_clean_face's_outermost_heavy_atom_ang": 0.0, "binding_energy_eV": {"r²SCAN": 539.36, "HSE06": 539.4, "PBEsol": 539.32}, "shifts": [{"from": "the substrate's own line", "eV": {"r²SCAN": 1.53, "HSE06": 1.45, "PBEsol": 1.49}, "initial-state_part_in_r²SCAN_eV": 0.28, "final-state_part_in_r²SCAN_eV": 1.25}, {"from": "free AcOH's O bonded to C", "eV": {"r²SCAN": 1.18, "HSE06": 1.21, "PBEsol": 1.06}, "initial-state_part_in_r²SCAN_eV": 2.72, "final-state_part_in_r²SCAN_eV": -1.54}], "in_r²SCAN": {"bader_charge_without_and_with_the_hole_e": [-1.26, -0.72], "species'_gain_of_bader_electrons_with_the_hole": 0.16, "correction_for_the_hole's_images_already_included_eV": 2.67}}, {"line": "C 1s", "atom": "C2", "which_is": "C in AcOH, bonded to 2 O and C", "atoms_like_it_with_itself": 1, "bond_lengths_ang": {"O": [1.24, 1.3], "C": [1.48]}, "height_over_the_clean_face's_outermost_heavy_atom_ang": 1.1, "doubt": "Its energy was slow to settle, probably as electrons drifted into a level that the hole pulls down. So every functional's value may include some or all of that transfer, and a measured line may be split, or lie higher. ", "binding_energy_eV": {"r²SCAN": 296.37, "HSE06": 296.69, "PBEsol": 296.12}, "shifts": [{"from": "free AcOH's C bonded to 2 O and C", "eV": {"r²SCAN": 1.11, "HSE06": 1.21, "PBEsol": 0.96}, "initial-state_part_in_r²SCAN_eV": 2.6, "final-state_part_in_r²SCAN_eV": -1.49}], "in_r²SCAN": {"bader_charge_without_and_with_the_hole_e": [1.59, 0.51], "species'_gain_of_bader_electrons_with_the_hole": 0.15, "correction_for_the_hole's_images_already_included_eV": 2.75}}, {"line": "O 1s", "atom": "O3", "which_is": "O in AcOH, bonded to H and C", "atoms_like_it_with_itself": 1, "bond_lengths_ang": {"H": [1.0], "C": [1.3]}, "hydrogen_bonds": ["donated to F, 1.60 Å from the H"], "height_over_the_clean_face's_outermost_heavy_atom_ang": 1.5, "binding_energy_eV": {"r²SCAN": 540.66, "HSE06": 540.72, "PBEsol": 540.55}, "shifts": [{"from": "the substrate's own line", "eV": {"r²SCAN": 2.83, "HSE06": 2.77, "PBEsol": 2.72}, "initial-state_part_in_r²SCAN_eV": 1.1, "final-state_part_in_r²SCAN_eV": 1.73}, {"from": "free AcOH's O bonded to H and C", "eV": {"r²SCAN": 0.53, "HSE06": 0.58, "PBEsol": 0.41}, "initial-state_part_in_r²SCAN_eV": 1.93, "final-state_part_in_r²SCAN_eV": -1.4}], "in_r²SCAN": {"bader_charge_without_and_with_the_hole_e": [-1.21, -0.71], "species'_gain_of_bader_electrons_with_the_hole": 0.13, "correction_for_the_hole's_images_already_included_eV": 2.79}}, {"line": "C 1s", "atom": "C4", "which_is": "C in AcOH, bonded to 3 H and C", "atoms_like_it_with_itself": 1, "bond_lengths_ang": {"H": [1.09, 1.09, 1.09], "C": [1.48]}, "height_over_the_clean_face's_outermost_heavy_atom_ang": 2.0, "binding_energy_eV": {"r²SCAN": 291.92, "HSE06": 291.98, "PBEsol": 291.82}, "shifts": [{"from": "free AcOH's C bonded to 3 H and C", "eV": {"r²SCAN": 0.34, "HSE06": 0.37, "PBEsol": 0.26}, "initial-state_part_in_r²SCAN_eV": 1.34, "final-state_part_in_r²SCAN_eV": -1.0}], "in_r²SCAN": {"bader_charge_without_and_with_the_hole_e": [-0.02, -1.12], "species'_gain_of_bader_electrons_with_the_hole": 0.09, "correction_for_the_hole's_images_already_included_eV": 2.92}}, {"line": "Hf 4f7/2", "atom": "Hf5", "which_is": "surface Hf bonded to 3 O and 4 F, and to O of the species", "atoms_like_it_with_itself": 1, "bond_lengths_ang": {"O": [1.96, 2.08, 2.31], "F": [2.06, 2.07, 2.13, 2.4], "species O": [2.16]}, "height_over_the_clean_face's_outermost_heavy_atom_ang": -2.1, "binding_energy_eV": {"r²SCAN": 24.85, "HSE06": 24.99, "PBEsol": 24.29}, "shifts": [{"from": "the substrate's own line", "eV": {"r²SCAN": 1.05, "HSE06": 1.09, "PBEsol": 0.99}, "initial-state_part_in_r²SCAN_eV": 0.8, "final-state_part_in_r²SCAN_eV": 0.25}], "in_r²SCAN": {"bader_charge_without_and_with_the_hole_e": [2.74, 2.92], "correction_for_the_hole's_images_already_included_eV": 2.33}}, {"line": "F 1s", "atom": "F6", "which_is": "surface F bonded to Hf", "atoms_like_it_with_itself": 1, "bond_lengths_ang": {"Hf": [1.91]}, "height_over_the_clean_face's_outermost_heavy_atom_ang": -0.5, "binding_energy_eV": {"r²SCAN": 691.16, "HSE06": 691.16, "PBEsol": 691.07}, "in_r²SCAN": {"bader_charge_without_and_with_the_hole_e": [-0.68, 0.04], "correction_for_the_hole's_images_already_included_eV": 2.42}}, {"line": "Hf 4f7/2", "atom": "Hf7", "which_is": "surface Hf bonded to 4 F and 4 O", "atoms_like_it_with_itself": 1, "bond_lengths_ang": {"F": [1.89, 2.08, 2.19, 2.25], "O": [2.08, 2.13, 2.24, 2.42]}, "height_over_the_clean_face's_outermost_heavy_atom_ang": -2.2, "binding_energy_eV": {"r²SCAN": 24.72, "HSE06": 24.84, "PBEsol": 24.17}, "shifts": [{"from": "the substrate's own line", "eV": {"r²SCAN": 0.92, "HSE06": 0.94, "PBEsol": 0.87}, "initial-state_part_in_r²SCAN_eV": 0.58, "final-state_part_in_r²SCAN_eV": 0.34}], "in_r²SCAN": {"bader_charge_without_and_with_the_hole_e": [2.73, 2.92], "correction_for_the_hole's_images_already_included_eV": 2.29}}], "agreement_of_the_functionals": {"shifts_whose_sign_they_agree_on": 8, "shifts_whose_sign_they_disagree_on": 0, "their_mean_span": "0.13 eV, or 11% of the shifts' mean size"}, "clean_face's_top_atoms'_binding_energies_in_r²SCAN_eV": ["F bonded to Hf, 0.0 Å deep: 690.96", "Hf bonded to 5 F and 3 O, 1.8 Å deep: 24.59", "O bonded to 3 Hf, 1.9 Å deep: 538.40", "F bonded to 2 Hf, 0.9 Å deep: 692.22", "F bonded to 3 Hf, 1.4 Å deep: 693.89", "Hf bonded to 5 F and 4 O, 2.1 Å deep: 25.17", "Hf bonded to 3 O and 4 F, 2.2 Å deep: 24.73", "Hf bonded to 3 F and 4 O, 2.7 Å deep: 24.60"], "structure": {"about": "In Å, with z along the outward normal. The atoms with lines are numbered, and the rest of the species and the slab's nearest atoms follow.", "cell_ang": [[11.87, 0.0, 0.0], [-4.945, 11.033, 0.0], [0.0, 0.0, 24.0]], "atoms": ["O1 0.00 0.00 0.00", "C2 -0.41 -0.32 1.13", "O3 -0.38 -1.54 1.57", "C4 -0.99 0.68 2.05", "Hf5 0.66 -0.29 -2.04", "F6 -4.20 3.24 -0.42", "Hf7 -1.82 2.01 -2.20", "H -0.85 0.38 3.09", "H -2.06 0.73 1.84", "H -0.57 1.66 1.85", "H 0.02 -2.19 0.93", "F 0.63 -3.38 0.05", "F -2.30 1.15 -0.58", "Hf -5.08 3.40 -2.11", "O 0.22 1.62 -2.06", "F 2.21 -0.81 -0.80", "F -0.55 -1.91 -1.55", "O 0.57 -0.75 -4.07", "F -1.05 3.40 -0.86", "O -1.48 0.01 -2.86", "F 2.56 0.19 -2.86", "F -3.03 3.80 -2.58", "O -2.21 2.01 -4.41", "F -4.00 1.43 -2.36", "F 1.72 -2.40 -2.45", "O -0.59 3.84 -3.18", "F -6.29 1.89 -1.39", "O -5.49 5.31 -1.82", "F -1.86 -3.82 -0.88", "F -4.90 0.25 0.09", "F 2.10 -5.03 -1.09", "Hf 1.01 3.44 -1.74", "Hf 0.34 -3.95 -1.80", "F 2.71 2.19 -1.11", "Hf 3.75 -1.67 -2.06"]}, "run_times": ["the ground state of a slab in VASP, in PBEsol and then r²SCAN and then HSE06, with its answer to a field (140 atoms): 5,262 s on 16 vCPUs (AMD EPYC).", "a core hole of a slab in VASP, in PBEsol and then r²SCAN and then HSE06, 7 runs (140 atoms): 2,466 to 4,392 s each on 16 vCPUs (AMD EPYC, Intel Xeon)."]}